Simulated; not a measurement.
{"step": "Rh(EtCp)(chd)* + O* → Rh(EtCp)* + cyclo[CH(O)CHCH2CH2CHCH]*", "abbreviations": {"EtCp": "ethylcyclopentadienyl, C7H9", "chd": "1,3-cyclohexadiene, C6H8"}, "face": "Rh(211)", "about": "Part of a network of reactions for the thermal atomic layer deposition of Rh on itself. The slab was cut from the crystal at rev-vdW-DF2's lattice (a = 3.811 Å), and is 8.4 Å thick, with its lowest 50% of atoms held. It has (111) terraces three atoms wide, between (100) steps. In rev-vdW-DF2's tests of this slab with Cl, CO and an adatom, a finer k-mesh than the energies' moved an energy of adsorption by up to 0.02 eV (1.3%), a wider cell (where the site was the same) by 0.006 eV (0.4%), and more held layers by 0.03 eV (1.7%), where the percentages are of those energies' mean size. The clean slab has no moment in rev-vdW-DF2, but r²SCAN+rVV10 has a magnetic state that is 2 meV an atom lower, which isn't used.", "method": "Plane-wave PAW DFT in our DFT code. rev-vdW-DF2 made the structures and vibrations, from starts that learned potentials proposed, and r²SCAN+rVV10, optB88-vdW and RPBE are single points on those structures. optB88-vdW is close kin to rev-vdW-DF2, so their agreement shows little, and RPBE has no dispersion, so it binds large fragments too weakly. A star marks what is adsorbed. Each fragment is alone in its cell on a clean face, where a film that grows is crowded and rough. Energies are electronic, with no zero-point energy unless they say so. The slab is Rh120, with its lowest 60 atoms held, in a cell of 1.78 nm² by 27.5 Å, with a dipole correction. Its k-mesh is 2×2 shifted for structures and 2×2 shifted for energies, which are extrapolated from a Gaussian smearing of 0.2 eV. Each energy had a search for lower electronic states. rev-vdW-DF2's also tested for a magnet, and the other methods have spin only where it found one. Reactants and products are each at their lowest found, and apart, from runs that aren't among those timed here. For a metal complex that any cycle doses, a whole silane, H2, O2, O3 and N2O, that is only among the forms in which it lands from the gas.", "search": "The learned potential PET-MAD began 64 scans, and refined the lowest. Another learned potential climbed from 32 copies of the lowest tops.", "known_errors": ["Against 9 binding energies of H, O and small molecules on Ru, Rh and Ir, derived from measurements, the mean absolute error was 0.33 eV (29% of the mean size) in rev-vdW-DF2, 0.49 (43%) in r²SCAN+rVV10, 0.33 (29%) in optB88-vdW and 0.29 (25%) in RPBE. In rev-vdW-DF2, all of them were too strong. RPBE's error is mostly that of NH₃ and two alkanes, which it binds too weakly or not at all. In rev-vdW-DF2, 7 differences between them of over 0.2 eV (0.61 on average) were 25% off, and 100% had the right sign. So rev-vdW-DF2 missed our pass mark (0.2 eV and 25%, with differences under 50% off and 85% right in sign). Trends between faces are barely tested. No measured case had a halogen, a precursor or a large ligand, or was on Mo or a compound.", "In all 26 whole reactions that were checked against tabulated enthalpies (of metal halides, carbonyls and RuO₄), all four methods put the way from the gaseous precursor to the film too far uphill, by a mean 1.6 to 1.9 eV a molecule (47% to 57% of the mean size). Their spread doesn't show this error, and how it's shared among the steps is unknown.", "A random 162 steps were searched again on PET-MAD alone, about three times as hard and from another seed. In rev-vdW-DF2 its top was over 0.1 eV lower (about 14% of a typical barrier) in 24, and that much higher in 11. Only 10 of the lower ones were converged saddles that lead to the products, and those were at most 0.5 eV lower.", "As a test of the program alone, VASP made r²SCAN+rVV10 single points on the same structures for 1099 steps of smaller fragments without spin. Its barriers differed from our DFT code's by a mean 0.004 eV (0.6% of their mean size), and by at most 0.03."], "outcome": "Its barrier is unknown, which doesn't show that the step is slow. DFT converged no saddle on the lowest proposed path, and gave no sound estimate of its top.", "reaction_energy_eV": {"rev-vdW-DF2": -0.39, "r²SCAN+rVV10": -0.46, "optB88-vdW": -0.41, "RPBE": -0.58, "range": "0.19 eV, 41% of their mean size (0.07 eV without RPBE)", "signs": "agree"}, "notes": ["Whatever has over nine atoms other than H is in a wider cell than the rest. Each energy is taken against its own cell's clean slab."], "doubts": ["Some of these results are doubtful; see the notes after them."], "notes_on_the_results": {"doubts": ["Rh(EtCp)(chd)* has a ring that lies on the slab, and holds its Rh by only one carbon, so it's well on the way to splitting.", "Rh(EtCp)* has a ring that lies on the slab, and holds its Rh by only one carbon, so it's well on the way to splitting."]}, "run_times": ["a search for a fragment's poses with the learned potential PET-MAD (151 atoms): 2,870 s on 16 vCPUs (Intel Xeon).", "a search for a step's saddles with the learned potential PET-MAD (152 atoms): 3,260 s on 16 vCPUs (Intel Xeon).", "rev-vdW-DF2 search for a saddle and its ends in our DFT code, with the learned potential PET-MAD choosing the steps (152 atoms): 24,685 s on 16 vCPUs (Intel Xeon).", "rev-vdW-DF2 relaxation of a slab in our DFT code (120 atoms): 124 s on 16 vCPUs (AMD EPYC).", "rev-vdW-DF2 single point on a slab in our DFT code, with a search for lower electronic states, 2 runs (120 atoms): 92 to 717 s each on 16 vCPUs (AMD EPYC).", "r²SCAN+rVV10 single point on a slab in our DFT code, with a search for lower electronic states (120 atoms): 231 s on 16 vCPUs (AMD EPYC).", "optB88-vdW single point on a slab in our DFT code, with a search for lower electronic states (120 atoms): 150 s on 16 vCPUs (AMD EPYC).", "RPBE single point on a slab in our DFT code, with a search for lower electronic states (120 atoms): 76 s on 16 vCPUs (AMD EPYC).", "searches for saddles and their ends with a learned potential, and not DFT (152 atoms): 57 s on one shared H100.", "rev-vdW-DF2 relaxation of a held top in our DFT code, with the learned potential PET-MAD choosing the steps (152 atoms): 222 s on 16 vCPUs (AMD EPYC)."]}